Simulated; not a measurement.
{"formula": "Rb2U2S5", "space_group": "Cmce", "property": "a calculation that gave no result", "of": {"calculation": "an absorption spectrum", "settings": {"gap": "HSE06", "wavelength": 589, "thickness": 500}}, "method": {"name": "an absorption spectrum, for the crystal as relaxed in r²SCAN+rVV10", "program": "dft"}, "notes": ["The remaining notes are on the crystal's structure and ground state.", "A partly filled 5f shell has several states in r²SCAN, and a calculation can end in one that is up to 0.1 eV per atom above the lowest, with another gap and another ranking of the magnetic orders.", "The ground state's moments on uranium are the spins alone, without the orbital moments that spin–orbit coupling brings. The real moments on uranium, and their order, may be quite different, or they may vanish.", "With moments on an open 5f shell, the gap in r²SCAN+rVV10 was typically one to two thirds of HSE06's in our tests, both without spin–orbit coupling, which may narrow them.", "With spin–orbit coupling a gap in r²SCAN+rVV10 is usually too narrow, so it needn't be nearer the real one than the gap without.", "r²SCAN+rVV10 can choose the wrong magnetic order, or give one to a crystal that really has none."], "caution": "The crystal's structure or ground state is in some doubt; see the notes after the results.", "structure": {"cell": {"a": 15.843, "b": 7.669, "c": 7.678}, "sites": [["Rb", "8d", 0.2076, 0, 0], ["U", "8f", 0, 0.1637, 0.3366], ["S", "4a", 0, 0, 0], ["S", "16g", 0.1079, 0.1441, 0.644]], "relaxed_in": "r²SCAN+rVV10", "starting_structure": "a calculated one from the Alexandria database"}, "ground_state": {"method": "r²SCAN+rVV10", "program": "dft", "energy_above_hull_meV_per_atom": 0, "magnetic_order": "antiferromagnetic"}, "notes_on_the_results": {"notes": ["It was stopped before it finished.", "The remaining notes are on the crystal's structure and ground state.", "Against the structure on which the magnetic orders were first compared, the lowest one's relaxation strains the crystal by up to 1.2% and shifts atoms by up to 0.09 Å.", "The ground state's band edges weren't searched for again with spin–orbit coupling, so its gap with that may be too wide."]}, "run_times": {"this_calculation": ["r²SCAN+rVV10 single point with independent-particle optics, unfinished (36 atoms, 128 k-points, 264 empty bands, spin-polarised): 5.0 h on 32 vCPUs (AMD EPYC)."]}}